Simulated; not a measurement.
{"formula": "NdCrB4", "space_group": "Pbam", "property": "band gap", "method": {"name": "HSE06, without phonons or spin–orbit coupling", "program": "our DFT code", "known_error": "In our tests HSE06 closed several narrow gaps, of up to 0.3 eV, and an optical one of 0.75 eV. A zero can also be false where the real crystal has a lower symmetry."}, "notes": ["The remaining notes are on the crystal's structure and ground state.", "Nd is calculated as trivalent, with its 4f electrons held in the core, so their moment and levels are left out. Its PAW file is pslibrary's, regenerated with an added f projector that was set by agreement with VASP.", "r²SCAN can give a metal moments that are too large, or that the real one lacks, and can choose the wrong order."], "values": {"band_gap_eV": 0.0}, "structure": {"cell": {"a": 6.056, "b": 11.718, "c": 3.564}, "sites": [["Nd", "4g", 0.1221, 0.1516, 0], ["Cr", "4g", 0.1245, 0.4179, 0], ["B", "4h", 0.0252, 0.6882, 0.5], ["B", "4h", 0.1113, 0.5452, 0.5], ["B", "4h", 0.1419, 0.9672, 0.5], ["B", "4h", 0.2227, 0.8171, 0.5]], "relaxed_in": "r²SCAN", "starting_structure": "a calculated one from the Materials Project"}, "ground_state": {"method": "r²SCAN", "program": "our DFT code", "energy_above_hull_meV_per_atom": 0, "band_gap_eV": 0.0, "magnetic_order_without_4f_moments": "antiferromagnetic"}, "notes_on_the_results": {"notes": ["The valence and conduction bands overlap, by at least 0.48 eV."]}, "run_times": {"this_property": ["Our DFT code, HSE06 single point with band energies (24 atoms, 64 k-points, bands at 3 k-points, spin-polarised): 11 min on 16 vCPUs (AMD EPYC).", "Our DFT code, HSE06 single point (24 atoms, 64 k-points, spin-polarised): 5.0 min on 16 vCPUs (AMD EPYC).", "Together these used 4.3 vCPU-hours."]}}